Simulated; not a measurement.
{"formula": "Cs4MnAs2S8", "space_group": "P-1", "property": "surface energy and band edges", "of": {"face": "(0 1 0)", "termination": "Cs, with 2 S at 0.64 Å beneath it as cut"}, "method": {"name": "r²SCAN+rVV10 on a slab, with HSE06 for the band edges that are marked so", "program": "dft", "known_error": "Magnets with a gap are untested, and on ten faces of other crystals ionisation energies were on average 0.8 eV too low in r²SCAN and 0.4 eV off in HSE06, and up to 1.7 and 1.1 too low."}, "notes": ["The slab was started in the crystal's magnetic order, and no other was tried at the face.", "The moments are sizes, for each element's outermost atoms, however deep those lie. Each is within a sphere whose radius is about 0.4 of its atom's shortest bond, so a change in that bond at the face changes the value by that alone.", "The cut breaks 15.7 Cs–S (3.45 to 3.89 Å) and 2.0 Cs–As (3.83 Å) bonds per nm², for the two new faces together.", "The slab's atoms weren't shaken in DFT, so any distortion that orders the orbitals at the face may have been missed. In our tests with a U on six faces whose ions have a choice of orbitals, shaking lowered two surface energies, by 12 and 23%.", "The slab is bare and stoichiometric. A learned potential (PET-OMat) chose its cut and starting positions, from which r²SCAN+rVV10 relaxed it, with its middle held. A reconstruction may have been missed.", "The remaining notes are on the crystal's structure and ground state.", "Without a U, the gap in r²SCAN+rVV10 of a compound with moments on an open d shell can be several times too narrow.", "r²SCAN+rVV10 can choose the wrong magnetic order, or give one to a crystal that really has none."], "values": {"surface_energy_J_per_m2": 0.26, "ionisation_energy_eV": 3.97, "electron_affinity_eV": 2.14, "ionisation_energy_hse06_eV": 4.64, "electron_affinity_hse06_eV": 1.74, "gap_at_face_eV": 1.83, "tensile_surface_stress_averaged_over_directions_N_per_m": 0.1, "outer_atoms_move_out_from_slab_middle_A": {"Cs": -0.17}, "moment_within_spheres_of_topmost_atoms_μB": {"Mn": 4.37}, "their_moment_within_spheres_in_the_crystal_μB": {"Mn": 4.38}}, "structure": {"cell": {"a": 9.325, "b": 9.421, "c": 11.258, "alpha": 105.17, "beta": 103.27, "gamma": 92.14}, "sites": [["Cs", "2i", 0.0751, 0.4784, 0.2505], ["Cs", "2i", 0.2432, 0.0258, 0.0488], ["Cs", "2i", 0.3826, 0.3158, 0.8775], ["Cs", "2i", 0.401, 0.2596, 0.4886], ["Mn", "2i", 0.1493, 0.8637, 0.5718], ["As", "2i", 0.0461, 0.8886, 0.2741], ["As", "2i", 0.3607, 0.6929, 0.756], ["S", "2i", 0.0074, 0.2561, 0.9143], ["S", "2i", 0.0198, 0.1163, 0.273], ["S", "2i", 0.0961, 0.1649, 0.6098], ["S", "2i", 0.1963, 0.5947, 0.577], ["S", "2i", 0.2655, 0.8683, 0.3837], ["S", "2i", 0.2775, 0.6729, 0.9135], ["S", "2i", 0.3931, 0.9236, 0.7494], ["S", "2i", 0.4345, 0.4097, 0.2363]], "relaxed_in": "r²SCAN+rVV10", "starting_structure": "a measured one from the Crystallography Open Database", "slab": {"atoms": 120, "thickness_A": 36.2, "surface_cell": {"a": 9.32, "b": 11.26, "gamma": 103.3}}}, "ground_state": {"method": "r²SCAN+rVV10", "program": "dft", "energy_above_hull_meV_per_atom": 5, "magnetic_order": "antiferromagnetic"}, "notes_on_the_results": {"notes": ["Another cut of this face gives 0.39 J/m²."]}, "run_times": {"this_property": ["The learned potential PET-OMat, first guess at the structure, which DFT may not use (60 atoms): 11 s on 4 vCPUs (AMD EPYC).", "The learned potential PET-OMat, screening and relaxations of candidate slabs, 4 runs: from 88 s (at most 96 atoms, 1 face) to 12 min (at most 200 atoms, 11 faces) on 16 vCPUs (AMD EPYC), summing to 17 min.", "r²SCAN+rVV10 relaxation in a fixed cell, 9 runs (spin-polarised, cell with vacuum): from 64 s (60 atoms, 2 k-points, 5 steps) to 9.3 min (120 atoms, 6 k-points, 8 steps) on 16 vCPUs (AMD EPYC), summing to 28 min.", "r²SCAN+rVV10 relaxation in a fixed cell (180 atoms, 2 k-points, spin-polarised, cell with vacuum, 6 steps): 4.0 min on 32 vCPUs (AMD EPYC).", "r²SCAN+rVV10 single point, 19 runs (spin-polarised): from 42 s (60 atoms, 10 k-points) to 7.0 min (120 atoms, 12 k-points, cell with vacuum) on 16 vCPUs (AMD EPYC), summing to 37 min.", "r²SCAN+rVV10 single point with band energies, 6 runs (spin-polarised): from 35 s (60 atoms, 6 k-points, bands at 1 k-point) to 12 min (180 atoms, 2 k-points, bands at 10 k-points, cell with vacuum) on 16 vCPUs (AMD EPYC), summing to 42 min.", "HSE06 single point with band energies (60 atoms, 4 k-points, bands at 2 k-points, spin-polarised): 4.0 min on 32 vCPUs (AMD EPYC).", "HSE06 single point, 5 runs (spin-polarised, cell with vacuum): from 4.4 min (60 atoms, 2 k-points) to 9.4 min (60 atoms, 4 k-points) on 16 vCPUs (AMD EPYC), summing to 33 min.", "Together these used 46 vCPU-hours.", "These runs were for 5 cuts of its faces together."]}}